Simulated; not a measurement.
{"formula": "C2H8N4O4Se", "space_group": "P-1", "property": "refractive index and optical absorption", "method": {"name": "r²SCAN+rVV10 by independent particles, moved to HSE06's gap, without excitons, local fields, phonons or spin–orbit coupling", "program": "dft", "known_error": "In our tests on three crystals of molecules or rare-gas atoms the refractive index was 6 to 9% too high, partly because their relaxed cells are denser than the measured ones."}, "notes": ["Local fields, which are strong in a molecule or a molecular ion, would lower the index most along its bonds, and can halve the birefringence, though they hardly changed a carbonate's.", "The onsets rest on HSE06's gap, which is too narrow in such crystals, and leave out excitons, which lower a real edge and so take back much of that error, or reverse it. In our two tests, that gap lay 0.3 and 0.4 eV above the measured edge of absorption.", "Coordinates of k are in the reciprocal axes of the conventional cell.", "The remaining notes are on the crystal's structure and ground state.", "In a crystal of molecules, the gap in r²SCAN+rVV10 was typically 35 to 45% narrower than by G₀W₀ in our tests."], "structure": {"cell": {"a": 6.687, "b": 7.603, "c": 8.024, "alpha": 65.36, "beta": 80.52, "gamma": 71.7}, "sites": [["C", "2i", 0.0351, 0.4467, 0.3062], ["C", "2i", 0.2218, 0.7299, 0.5057], ["H", "2i", 0.0536, 0.3229, 0.9461], ["H", "2i", 0.0573, 0.1592, 0.6138], ["H", "2i", 0.1439, 0.9614, 0.2638], ["H", "2i", 0.1993, 0.6307, 0.1287], ["H", "2i", 0.2798, 0.496, 0.7534], ["H", "2i", 0.3053, 0.0469, 0.934], ["H", "2i", 0.4781, 0.8246, 0.371], ["H", "2i", 0.5265, 0.6434, 0.5879], ["O", "2i", 0.1727, 0.3524, 0.4213], ["O", "2i", 0.2662, 0.138, 0.0918], ["O", "2i", 0.3245, 0.9926, 0.8356], ["O", "2i", 0.4839, 0.6448, 0.1182], ["N", "2i", 0.0654, 0.5877, 0.1427], ["N", "2i", 0.0911, 0.854, 0.3737], ["N", "2i", 0.1615, 0.5915, 0.663], ["N", "2i", 0.4194, 0.7386, 0.4914], ["Se", "2i", 0.46, 0.2315, 0.1028]], "relaxed_in": "r²SCAN+rVV10", "starting_structure": "a measured one from the Crystallography Open Database"}, "values": {"refractive_index_at_long_wavelengths": 1.68, "electronic_permittivity": 2.83, "refractive_index_at_589_nm": 1.71, "refractive_index_at_589_nm_by_polarisation": {"at 32° from b": 1.54, "at 4° from a": 1.78, "at 52° from c": 1.79}, "birefringence_at_long_wavelengths": 0.236, "birefringence_at_589_nm": 0.251, "abbe_number": 42, "onset_of_direct_absorption_at_1_per_μm_eV": 5.96, "onset_above_band_gap_eV": 0.18, "onset_of_direct_absorption_at_10_per_μm_eV": 6.42, "direct_absorption_at_589_nm_per_μm": 0, "efficiency_of_an_ideal_solar_cell_0.5_μm_thick_by_direct_absorption_percent": 0.0}, "ground_state": {"method": "r²SCAN+rVV10", "program": "dft", "energy_above_hull_meV_per_atom": 121, "magnetic_order": "none"}, "notes_on_the_results": {"notes": ["Every transition is moved up by 1.05 eV, which makes the least direct gap 5.96 eV, as in HSE06. The band gap in HSE06 is 5.78 eV, and without phonons nothing is absorbed between the two.", "The transition across r²SCAN+rVV10's least direct gap, at a point near k = (0.34, 0.45, 0.39), is weak: its Kane energy 2|p|²/m is 0.07 eV, as a mean over polarisations. The first transition at that point whose mean Kane energy is 1 eV or more lies 0.74 eV higher.", "Some polarisation reaches 1 per μm at 5.96 eV, and at 6.21 eV all of them do, a spread of 0.25 eV. The first polarisation lies at 51° from a and the last at 9° from b, 75° apart.", "Up to 13 eV, the mean ε₂, smoothed by 0.1 eV, has peaks of 4.5 at 7.1 eV and 2.0 at 9.3 eV.", "The remaining notes are on the crystal's structure and ground state.", "Its volume ends 6% smaller than in the measured structure from which it began. The calculation leaves out thermal and zero-point expansion."]}, "run_times": {"this_property": ["HSE06 single point with band energies (38 atoms, 18 k-points, bands at 8 k-points): 21 s on 16 vCPUs (AMD EPYC).", "r²SCAN+rVV10 single point with independent-particle optics (38 atoms, 60 k-points, 165 bands, k·p interpolation between the k-points): 28 s on 16 vCPUs (AMD EPYC).", "r²SCAN+rVV10 single point with independent-particle optics (38 atoms, 60 k-points, 1 k-point for the optics, 61 empty bands): 24 s on 16 vCPUs (AMD EPYC).", "Together these used 19 vCPU-minutes."]}}